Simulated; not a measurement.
{"series": "Knocking Al, kicked with any ligands of its own, off bare NiAl(110), along the normal, after a modification (added Cl)", "what_changes": "the coverage, and with it the site", "about": "These values are gathered from the members' own records, and the series may have further members that aren't given here. A pair of members is compared in the methods that have both. The methods disagree on it if two put it in opposite orders, each by more than any stated margin, and it's otherwise too close to tell if one is within that margin. Signs are counted likewise. A percentage is null where the mean size is within the margin. Agreement between methods doesn't show that they're right.", "quantities": [{"quantity": "the least kick that takes it off, in eV", "methods_and_checks": ["Molecular dynamics in r²SCAN in VASP, on few k-points, with each threshold found to within 3%. Where surfaces are compared, each has one site, chosen for its few bonds to the host, and beside a foreign atom if any is. It needn't be the easiest site. A group's atoms all get the same velocity, and the threshold for a recoil of just one of them could be quite different. A sample was searched again in other functionals. Three thresholds in r²SCAN were checked against electron-beam damage. A threshold's largest part is the energy to free an atom, which was checked by 24 elements' cohesive energies, without zero-point or spin–orbit terms. In r²SCAN those are a mean of 0.36 eV (6%) off, and the differences between elements 0.51 eV (25%), of which 94% have the right sign. The three thresholds meet the marks that were set beforehand, and those differences miss theirs, of 20%. Neither check has a surface of this sort, so it's unchecked."], "members": [{"member": "none: Al from atom 57, with 10 bonds to Al and Ni", "r²SCAN": 6.42}, {"member": "4 in the cell, or 4.3 per nm²: Al from atom 57, with 11 bonds to Al, Cl and Ni", "note": "It probably has to squeeze past another atom. After a weaker kick it comes back while moving fast sideways, and might then bounce off.", "r²SCAN": 9.04}]}, {"quantity": "the frozen removal energy, in eV", "methods_and_checks": ["In VASP, on few k-points. The energy to take the kicked atoms far away with every atom frozen, theirs and the slab's, as single points on the r²SCAN structure. The slab and the free atoms are each neutral, and each the lowest that a few starting spins led to. The other methods start from r²SCAN's electronic states, and only rVV10 has long-range dispersion. Nothing relaxes, so it's more than a desorption energy. It can't be measured."], "members": [{"member": "none: Al from atom 57, with 10 bonds to Al and Ni", "r²SCAN": 6.27, "r²SCAN+rVV10": 6.47, "PBEsol": 6.45, "RPBE": 5.31}, {"member": "4 in the cell, or 4.3 per nm²: Al from atom 57, with 11 bonds to Al, Cl and Ni", "r²SCAN": 5.84, "r²SCAN+rVV10": 6.06, "PBEsol": 6.12, "RPBE": 4.86}], "agreement": {"margin": 0.1, "all methods": {"on_each_member's_sign": {"agree": 2, "disagree": 0}, "on_each_pair's_order": {"agree": 1, "disagree": 0}}, "r²SCAN+rVV10 against r²SCAN": {"on_each_member's_sign": {"agree": 2, "disagree": 0}, "on_each_pair's_order": {"agree": 1, "disagree": 0}, "mean_difference": 0.21, "mean_absolute_difference_as_percent_of_the_mean_size": 3.5, "mean_absolute_difference_in_changes_between_members_as_percent_of_their_mean_size": 4.7}, "PBEsol against r²SCAN": {"on_each_member's_sign": {"agree": 2, "disagree": 0}, "on_each_pair's_order": {"agree": 1, "disagree": 0}, "mean_difference": 0.23, "mean_absolute_difference_as_percent_of_the_mean_size": 3.8, "mean_absolute_difference_in_changes_between_members_as_percent_of_their_mean_size": 23.3}, "RPBE against r²SCAN": {"on_each_member's_sign": {"agree": 2, "disagree": 0}, "on_each_pair's_order": {"agree": 1, "disagree": 0}, "mean_difference": -0.97, "mean_absolute_difference_as_percent_of_the_mean_size": 16.0, "mean_absolute_difference_in_changes_between_members_as_percent_of_their_mean_size": 4.7}}}]}